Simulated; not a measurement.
{"formula": "Mg2Si", "space_group": "Fm-3m", "property": "Raman spectrum", "method": {"name": "harmonic modes at Γ, from force constants, Born charges and Raman tensors by perturbation theory in r²SCAN, with Placzek's formula for a powder's areas at 532 nm and 300 K, off resonance", "program": "The DFT code, with our own scripts for the modes, their symmetries and their areas", "known_error": "In our tests on 40 insulators, half of 110 measured Raman lines were met within 1.4%, and nine in ten within 7%; the line of largest area was the one that is measured strongest in 8 of 10 crystals (whose spectra we took from memory), and no efficiency was set against a measured one."}, "caution": "Some of these results are doubtful; see the notes after them.", "structure": {"cell": {"a": 6.338}, "sites": [["Mg", "8c", 0.25, 0.25, 0.25], ["Si", "4a", 0, 0, 0]], "relaxed_in": "r²SCAN", "starting_structure": "a measured one from the Crystallography Open Database"}, "values": {"lines_allowed_by_symmetry": 1, "strongest_line_cm-1": 265, "strongest_line_percent_of_area": 100, "strongest_line_efficiency_1e-9_per_cm_per_sr": 430, "total_efficiency_1e-9_per_cm_per_sr": 430, "lines": [{"frequency_cm-1": 265, "symmetry": "T2g", "area_percent_of_strongest": 100, "kinetic_energy_and_motion": "Mg 100%"}], "optical_modes_by_where_symmetry_allows_them": {"Raman": "T2g", "infrared": "T1u"}, "mean_electronic_permittivity": 12.77}, "measured": ["The measured highest zone-centre phonon that isn't an LO mode is 267 cm⁻¹, at 300 K (quoted from Madelung, Semiconductors: Data Handbook, 2004).", "A measured frequency includes anharmonicity, which a harmonic one leaves out, and a mode that the measurement doesn't see can lie higher.", "Measured: electronic permittivity 13.3.", "Measured: electronic permittivity 13.3 (300 K, quoted from Madelung's handbook)."], "ground_state": {"method": "r²SCAN", "program": "dft", "energy_above_hull_meV_per_atom": 0, "magnetic_order": "none"}, "notes_on_the_results": {"notes": ["With a least direct gap of only 2.48 eV in r²SCAN, the Raman strengths are rough, and in our test a gap of 1.2 eV gave ZnO the wrong strongest line. They grow fast as a gap narrows, so any error in the gap shows in them, and a laser of 2.33 eV that is near the real gap, or above it, gives other strengths, by resonance.", "A separate calculation of its harmonic spectrum, by frozen waves, found no imaginary mode at its own wavevectors.", "The remaining notes are on the crystal's structure and ground state.", "In r²SCAN, a gap as narrow as this crystal's is often half the real one, or less."]}, "run_times": {"this_property": ["r²SCAN DFPT Γ-point phonons, permittivity and Born charges with their ground state (3 atoms, 6×6×6 k-mesh, 8×8×8 k-mesh for the field's response in a reduced basis): 26 s on 4 vCPUs (Intel Xeon).", "r²SCAN DFPT Raman tensors and χ⁽²⁾ with their ground state (3 atoms, 5×5×5 k-mesh, 10×10×10 k-mesh for the field's response in a reduced basis): 91 s on 16 vCPUs (Intel Xeon).", "Together these used 26 vCPU-minutes."]}}